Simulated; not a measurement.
{"material": "amorphous Sb₂₄S₂₈Te₂₆Se₂₂", "nominal_atomic_percent": {"S": 28.0, "Sb": 24.0, "Se": 22.0, "Te": 26.0}, "how_its_cells_were_made": "A learned potential (a NEP) cooled 6 melts of about 100 atoms (starting temperature 1200 K) at 0.7 K/ps, under 0.3 GPa, and another, PET-MAD, annealed them. VASP, in r²SCAN+rVV10 without spin, then relaxed each glass's atoms and volume at 0 K. The melts were cooled under a load, which was chosen to bring six trial glasses near their measured densities. So fast a quench leaves more disorder than a real glass has, and the composition may really crystallise or unmix.", "cell": "Number 6 of 6. One cell's values scatter about the glass's.", "atoms_in_the_cell": {"S": 28, "Sb": 24, "Se": 22, "Te": 26}, "structure": {"method": "A learned potential's quench, last relaxed in r²SCAN+rVV10 by our DFT code.", "cubic_cell_side_angstrom": 14.538, "positions_angstrom": {"S": [[2.9, 3.21, 12.95], [1.43, 7.94, 13.56], [5.4, 4.33, 11.06], [11.32, 1.34, 9.25], [2.91, 8.65, 4.37], [5.22, 2.93, 5.81], [3.87, 0.01, 14.15], [5.32, 14.28, 7.39], [10.26, 5.48, 9.53], [7.66, 7.27, 11.73], [4.99, 10.53, 7.77], [0.09, 4.5, 14.29], [0.39, 0.67, 12.77], [6.5, 8.45, 2.31], [6.72, 12.28, 4.91], [4.25, 2.31, 2.29], [1.53, 3.76, 7.06], [4.98, 8.54, 13.75], [12.71, 4.15, 7.36], [7.59, 10.75, 14.04], [4.24, 6.37, 6.83], [11.46, 10.16, 13.45], [4.63, 11.37, 1.76], [3.5, 11.01, 11.06], [12.1, 13.4, 11.83], [10.33, 6.01, 5.89], [0.68, 7.28, 6.64], [6.83, 14.06, 1.51]], "Sb": [[10.14, 4.07, 7.5], [6.04, 5.24, 5.54], [0.72, 6.57, 1.05], [4.17, 8.9, 1.68], [4.44, 14.35, 2.03], [7.07, 11.57, 1.95], [4.08, 6.1, 13.6], [5.1, 2.23, 12.5], [12.28, 9.53, 7.83], [2.84, 9.97, 8.88], [1.98, 1.56, 0.02], [2.21, 5.68, 5.52], [7.41, 8.22, 14.31], [10.01, 12.18, 12.93], [12.71, 5.82, 9.6], [6.03, 0.14, 5.08], [4.66, 10.8, 5.29], [11.52, 1.31, 11.73], [5.09, 2.02, 8.25], [7.52, 4.93, 12.23], [13.58, 2.3, 8.72], [11.05, 8.83, 11.44], [13.76, 13.41, 13.98], [9.38, 1.31, 3.59]], "Se": [[9.38, 2.31, 14.52], [13.32, 9.33, 10.2], [3.16, 5.78, 1.52], [11.44, 2.35, 4.73], [4.28, 0.63, 10.62], [14.29, 10.69, 6.7], [12.37, 8.22, 2.11], [8.44, 3.9, 3.11], [13.73, 3.76, 10.86], [8.34, 1.01, 5.9], [7.52, 2.15, 9.28], [6.32, 5.09, 0.04], [8.5, 9.61, 8.59], [1.23, 13.09, 1.41], [10.32, 13.08, 0.86], [2.31, 13.08, 7.75], [0.29, 11.4, 12.5], [12.34, 6.67, 12.3], [2.75, 12.67, 5.43], [11.89, 10.97, 3.38], [7.32, 5.36, 7.83], [0.4, 1.92, 3.25]], "Te": [[7.63, 10.45, 10.88], [11.27, 13.2, 4.61], [14.33, 13.95, 3.33], [2.7, 3.99, 9.14], [6.57, 8.01, 7.92], [7.02, 8.41, 5.17], [13.63, 7.62, 4.68], [2.79, 2.33, 4.24], [2.13, 12.98, 11.45], [3.91, 7.71, 10.29], [1.63, 6.18, 10.44], [1.17, 10.11, 0.18], [14.12, 5.02, 3.85], [0.95, 9.57, 3.48], [9.72, 9.67, 4.6], [12.49, 4.13, 0.76], [9.41, 12.15, 6.42], [11.42, 0.86, 0.76], [8.24, 14.25, 9.52], [11.14, 11.96, 8.64], [14.28, 13.01, 7.8], [10.68, 4.69, 13.21], [8.78, 0.83, 12.29], [10.69, 4.83, 3.81], [6.04, 12.79, 10.59], [9.95, 7.61, 2.48]]}}, "density": {"method": "The volume that VASP's r²SCAN+rVV10 gave after the learned potential's quench.", "known_error": "It was about 4% under the measured density in 32 chalcogenide glasses and films.", "g_per_cm3": 4.8}, "thermal_conductivity": {"method": "Calculated by the harmonic theory of Allen and Feldman, in r²SCAN+rVV10 without spin, by our plane-wave PAW DFT code. That relaxed the cell's atoms again at its volume, to 0.003 eV/Å, and found its force constants by perturbation theory, at 300 eV and Γ. They were interpolated to 4×4×4 wavevectors, with the long-ranged forces of the Born charges. A mode's diffusivity sums its couplings to the others by the heat flux, and we gave that sum's delta function a Gaussian's standard deviation of 0.36 meV, which is four spacings of the lower half of the modes. The modes have Bose–Einstein statistics, and the structure is frozen at every temperature. Anharmonicity, the long free paths of sound waves, any electrons' heat and a film's interfaces are left out.", "known_error": "It usually reads low, and it failed its check on changes. For about 35 chalcogenide glasses and films at room temperature, it gave a median of about 0.75 of the measured value, and 0.6 to 1.15 for eight in ten. Most bulk selenides read about 0.7, as did Ge₂Sb₂Te₅, the best-measured film, while one laboratory's films and two Te-rich glasses mostly read high. It followed the changes among bulk Ge–Ga–Se glasses, but among like tellurides it did worse than assuming none. Other temperatures are unchecked, and many such glasses soften or crystallise below 600 K.", "at_300_k_w_per_m_k": 0.17, "along_x_y_and_z_at_300_k_w_per_m_k": [0.163, 0.192, 0.154], "by_temperature_w_per_m_k": {"100 K": 0.152, "150 K": 0.162, "200 K": 0.166, "250 K": 0.168, "300 K": 0.17, "400 K": 0.171, "500 K": 0.172, "600 K": 0.172}}, "run_times": ["r²SCAN+rVV10 relaxation, perturbation theory with a field and Allen–Feldman sums in our DFT code (100 atoms): 1,045 s on 16 vCPUs (AMD EPYC)."]}